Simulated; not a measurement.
{"formula": "NaAlSe2", "space_group": "I4/mcm", "property": "refractive index and optical absorption", "method": {"name": "r²SCAN by independent particles, moved to HSE06's gap, without excitons, local fields, phonons or spin–orbit coupling", "program": "dft", "known_error": "In our tests on 54 crystals with direct gaps over 1.2 eV, it missed the refractive index measured below the gap by 3% on average, while Abbe numbers were about a quarter too high, and absorption near the edge was often only half the measured."}, "notes": ["The onsets share the error of HSE06's gap. In our tests on 150 semiconductors to which it gave 1 to 4 eV, HSE06 missed the measured gap by 0.3 eV on average, and was up to about 1 eV too narrow in ionic ones.", "The remaining notes are on the crystal's structure and ground state.", "A real form can lie above another if it is made at high pressure or temperature. DFT can also misrank two forms, as r²SCAN puts rutile above anatase, and hcp Co above bcc.", "The gap in r²SCAN is typically 20 to 30% too narrow, by our tests."], "caution": "The crystal's structure or ground state is in some doubt; see the notes after the results.", "structure": {"cell": {"a": 7.64, "c": 6.339}, "sites": [["Na", "4a", 0, 0, 0.25], ["Al", "4b", 0, 0.5, 0.25], ["Se", "8h", 0.1681, 0.6681, 0]], "relaxed_in": "r²SCAN", "starting_structure": "a calculated one from the Materials Project"}, "values": {"refractive_index_at_long_wavelengths": 2.29, "electronic_permittivity": 5.24, "refractive_index_at_589_nm": 2.4, "refractive_index_at_589_nm_by_polarisation": {"across c": 2.35, "along c": 2.49}, "birefringence_at_long_wavelengths": 0.129, "birefringence_at_589_nm": 0.145, "abbe_number": 16, "onset_of_direct_absorption_at_1_per_μm_eV": 3.53, "onset_above_band_gap_eV": 0.32, "onset_of_direct_absorption_at_10_per_μm_eV": 4.36, "direct_absorption_at_589_nm_per_μm": 0, "efficiency_of_an_ideal_solar_cell_0.5_μm_thick_by_direct_absorption_percent": 1.0}, "ground_state": {"method": "r²SCAN", "program": "dft", "energy_above_hull_meV_per_atom": 24, "magnetic_order": "none"}, "notes_on_the_results": {"notes": ["Every transition is moved up by 0.23 eV, which makes the least direct gap 3.51 eV, as in HSE06. The band gap in HSE06 is 3.21 eV, and without phonons nothing is absorbed between the two.", "The transition across r²SCAN's least direct gap, at Γ, is allowed: its Kane energy 2|p|²/m is 7.72 eV, as a mean over polarisations (12 across c and 0.00 along c). That is summed over the 2 transitions within about 0.03 eV of the lowest.", "Some polarisation reaches 1 per μm at 3.51 eV, and at 3.75 eV all of them do, a spread of 0.23 eV. By axis, it is first reached at 3.51 eV across c and 3.75 eV along c.", "Up to 11 eV, the mean ε₂, smoothed by 0.1 eV, has a peak of 11 at 5.9 eV.", "The remaining notes are on the crystal's structure and ground state.", "The crystal lies 24 meV per atom above another structure of this formula, one from our own calculations in space group I-42d."]}, "run_times": {"this_property": ["HSE06 single point with band energies (8 atoms, 45 k-points, bands at 3 k-points): 15 s on 16 vCPUs (AMD EPYC).", "r²SCAN single point with independent-particle optics, 2 runs (8 atoms, 5×5×5 k-mesh): 9 s (1 k-point for the optics, 17 empty bands) and 56 s (35 empty bands, k·p interpolation between the k-points) on 4 vCPUs (AMD EPYC).", "Together these used 8.3 vCPU-minutes."]}}